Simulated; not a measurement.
{"formula": "HfZr3W8", "space_group": "R3m", "property": "relaxed structure and formation energy", "method": {"name": "r²SCAN", "program": "our DFT code", "known_error": "On alloys and other crystals with few anions or none in our tests, it missed measured formation enthalpies by 0.05 eV per atom and volumes by 1.5% on average. Its competing phases and elements may have used any of our builds. Put on one zero, their energies agreed within 0.13 meV per atom in nine of ten, but about one magnetic run in fifty ended in another state."}, "notes": ["A learned potential took the relaxation's first steps, and DFT finished it. No distortion of lower symmetry was looked for, except any that an order of spins or orbitals brings, so the crystal may be unstable against one.", "The values with spin–orbit coupling rest on a further run, with no atom moved. All the others leave it out. In our tests on six compounds, our DFT code and VASP differed by 0.01 eV per atom on average in the coupling's effect on the formation energy.", "The hull is built from a list of measured and predicted phases of these elements, in the same method. Most of those were relaxed by a learned potential and then loosely by DFT, which in a few left the potential's cell as it was.", "In our tests the cohesive energies of 22 transition metals missed by 0.4 eV per atom on average, and a compound carries its elements' errors in proportion.", "The states at the Fermi level are averaged over about 0.1 eV.", "A label such as Zr1 counts that element's sites, in the structure's order.", "The formation energy is relative to hcp Hf, ω-Zr (lower in r²SCAN than its usual form) and bcc W.", "Our list of phases has no other structure of this formula, so none was compared."], "values": {"formation_energy_eV_per_atom": -0.143, "energy_above_hull_meV_per_atom": 0, "cohesive_energy_eV_per_atom": 7.41, "band_gap_eV": 0.0, "states_at_fermi_level_per_eV_per_atom": 0.4, "unenhanced_sommerfeld_coefficient_mJ_per_K2_per_mol_of_atoms": 0.93, "density_g_per_cm3": 14.44, "volume_Å3_per_atom": 18.43, "magnetic_order": "none", "formation_energy_with_spin_orbit_eV_per_atom": -0.129, "band_gap_with_spin_orbit_eV": 0.0, "states_at_fermi_level_with_spin_orbit_per_eV_per_atom": 0.42, "dimensions_of_bonding": 3, "is_polar": true, "nearest_neighbours_Å": {"W–W": 2.69, "Hf–W": 3.15, "Zr–W": 3.15}, "neighbours": {"Hf": "12 W (9 at 3.15 and 3 at 3.16 Å) and 4 Zr (1 at 3.29 and 3 at 3.30 Å)", "Zr1": "12 W (9 at 3.16 and 3 at 3.17 Å), 1 Hf at 3.29 Å and 3 Zr at 3.30 Å", "Zr2": "12 W at 3.16 Å and 4 Zr (3 at 3.30 and 1 at 3.31 Å)", "Zr3": "12 W (3 at 3.15 and 9 at 3.16 Å), 3 Hf at 3.30 Å and 1 Zr at 3.31 Å", "W1": "6 W at 2.69 Å, 3 Zr at 3.16 Å and 3 Hf at 3.16 Å [icosahedron]", "W2": "6 W at 2.70 Å and 6 Zr at 3.16 Å [icosahedron]", "W3": "6 W (3 at 2.69 and 3 at 2.70 Å), 1 Hf at 3.15 Å and 5 Zr (4 at 3.16 and 1 at 3.17 Å) [icosahedron]", "W4": "6 W (3 at 2.69 and 3 at 2.70 Å), 4 Zr (1 at 3.15 and 3 at 3.16 Å) and 2 Hf at 3.15 Å [icosahedron]"}, "lowest_mixture_of_other_formulas": [{"formula": "ZrW2", "space_group": "Fd-3m", "share_of_atoms": 0.75, "formation_energy_eV_per_atom": -0.135, "structure_is_from": "the Materials Project"}, {"formula": "HfW2", "space_group": "Fd-3m", "share_of_atoms": 0.25, "formation_energy_eV_per_atom": -0.166, "structure_is_from": "the Materials Project"}], "energy_above_that_mixture_meV_per_atom": 0}, "structure": {"cell": {"a": 5.387, "c": 26.401}, "sites": [["Hf", "3a", 0, 0, 0], ["Zr", "3a", 0, 0, 0.1247], ["Zr", "3a", 0, 0, 0.4999], ["Zr", "3a", 0, 0, 0.6251], ["W", "3a", 0, 0, 0.3124], ["W", "3a", 0, 0, 0.8125], ["W", "9b", 0.1665, 0.8335, 0.896], ["W", "9b", 0.1668, 0.8332, 0.3955]], "relaxed_in": "r²SCAN", "before_relaxation": {"source": "a guess, made by putting other elements into another crystal's structure, and relaxing or resizing it with learned potentials", "space_group": "R3m", "cell": {"a": 5.397, "c": 26.46}, "sites": [["Hf", "3a", 0, 0, 0], ["Zr", "3a", 0, 0, 0.1248], ["Zr", "3a", 0, 0, 0.5], ["Zr", "3a", 0, 0, 0.6252], ["W", "3a", 0, 0, 0.3126], ["W", "3a", 0, 0, 0.8124], ["W", "9b", 0.1664, 0.8336, 0.8961], ["W", "9b", 0.1667, 0.8333, 0.3956]]}}, "notes_on_the_results": {"notes": ["The relaxed crystal is itself among the listed phases, one built by analogy with a form of HfZr₃Mn₈.", "No lower state came from starting with parallel spins."]}, "run_times": {"relaxation_and_ground_state": ["The learned potential PET-MAD, first guess at the structure, which DFT may not use (12 atoms): 10 s on 4 vCPUs (AMD EPYC).", "Our DFT code, r²SCAN single point, 5 runs (12 atoms): from 17 s (196 k-points, light settings) to 35 s (500 k-points) on 4 vCPUs (AMD EPYC), summing to 2.4 min.", "Our DFT code, r²SCAN relaxation (12 atoms, 196 k-points, 5 steps): 13 s on 16 vCPUs (AMD EPYC).", "Our DFT code, r²SCAN single point with band energies (12 atoms, 242 k-points, bands at 98 k-points): 17 s on 16 vCPUs (AMD EPYC).", "Our DFT code, r²SCAN single point with density of states (12 atoms, 108 k-points, 864-point k-mesh for the density of states): 13 s on 16 vCPUs (AMD EPYC).", "Our DFT code, r²SCAN+SOC single point with density of states (12 atoms, 108 k-points, 864-point k-mesh for the density of states): 40 s on 16 vCPUs (AMD EPYC).", "Together these used 32 vCPU-minutes."]}}